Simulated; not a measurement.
{"formula": "V12Ge3P", "space_group": "Pmmm", "property": "electric field gradients and quadrupole couplings", "method": {"name": "r²SCAN", "program": "dft", "known_error": "In our tests on 74 crystals, none a known magnet or with a U, 83 quadrupole couplings lay typically 10% from the measured ones, but small ones can be far off, and in four salts with nearly degenerate d orbitals Fe's Mössbauer splittings were mostly 1.6 to 3 times too large."}, "notes": ["The gradients are for atoms at rest. Vzz is the tensor's principal value of largest size. A coupling is the size of eQVzz/h, for the isotope's tabulated quadrupole moment Q (Stone, IAEA, INDC(NDS)-0833, 2021). A site's number counts its element's sites in the structure's order.", "The gradients are those of the magnetic state, whose order, uneven filling of the orbitals or slight distortion can give a site a gradient or an asymmetry that the structure's symmetry forbids. Where it makes a site's atoms differ, the largest is given. An NQR line leaves out the hyperfine field of that order, which would split it."], "caution": "Some of these results are doubtful; see the notes after them.", "values": {"sites": {"V1": {"Vzz_1e21_V_per_m2": 1.39, "asymmetry": 0.85, "Vzz_axis": "along a (towards a neighbouring V)", "isotope": "51V", "quadrupole_coupling_size_MHz": 1.75, "highest_NQR_line_MHz": 0.347}, "V2": {"Vzz_1e21_V_per_m2": -1.08, "asymmetry": 0.19, "Vzz_axis": "along c", "isotope": "51V", "quadrupole_coupling_size_MHz": 1.36, "highest_NQR_line_MHz": 0.291}, "V3": {"Vzz_1e21_V_per_m2": 0.44, "asymmetry": 0.3, "Vzz_axis": "along c (towards a neighbouring V)", "isotope": "51V", "quadrupole_coupling_size_MHz": 0.556, "highest_NQR_line_MHz": 0.118}, "V4": {"Vzz_1e21_V_per_m2": -0.79, "asymmetry": 0.73, "Vzz_axis": "along b", "isotope": "51V", "quadrupole_coupling_size_MHz": 0.999, "highest_NQR_line_MHz": 0.202}, "V5": {"Vzz_1e21_V_per_m2": 1.2, "asymmetry": 0.51, "Vzz_axis": "at 17° to its shortest bond (to V)", "isotope": "51V", "quadrupole_coupling_size_MHz": 1.51, "highest_NQR_line_MHz": 0.315}, "Ge1": {"Vzz_1e21_V_per_m2": 1.82, "asymmetry": 0.36, "isotope": "73Ge", "quadrupole_coupling_size_MHz": 8.6, "highest_NQR_line_MHz": 1.42}, "Ge2": {"Vzz_1e21_V_per_m2": 0.17, "asymmetry": 0.48, "isotope": "73Ge", "quadrupole_coupling_size_MHz": 0.791, "highest_NQR_line_MHz": 0.129}, "P": {"Vzz_1e21_V_per_m2": -0.74, "asymmetry": 0.29}}}, "structure": {"cell": {"a": 4.697, "b": 4.697, "c": 9.427}, "sites": [["V", "2i", 0.2485, 0, 0], ["V", "2j", 0.2564, 0, 0.5], ["V", "2r", 0, 0.5, 0.1249], ["V", "2r", 0, 0.5, 0.3791], ["V", "4v", 0.5, 0.2555, 0.2564], ["Ge", "1f", 0.5, 0.5, 0], ["Ge", "2q", 0, 0, 0.2506], ["P", "1h", 0.5, 0.5, 0.5]], "relaxed_in": "r²SCAN", "starting_structure": "a calculated one, made by putting other elements into a structure from the Materials Project or the Crystallography Open Database and relaxing it with the learned potential PET-OMat"}, "ground_state": {"method": "r²SCAN", "program": "dft", "energy_above_hull_meV_per_atom": 8, "magnetic_order": "ferromagnetic", "kind_of_order_is_decided_in_this_method": false}, "notes_on_the_results": {"notes": ["By Löwdin's projections, V1's d orbitals hold 4.06 electrons, and dxy + dx²−y² − (dxz + dyz)/2 − dz² is −0.10, with z along the axis of Vzz; V2's d orbitals hold 4.08 electrons, and dxy + dx²−y² − (dxz + dyz)/2 − dz² is +0.04, with z along the axis of Vzz; V5's d orbitals hold 4.07 electrons, and dxy + dx²−y² − (dxz + dyz)/2 − dz² is −0.08, with z along the axis of Vzz. These counts move charge from anions to cations, so they compare only between sites with like neighbours, and to about 0.03 electron. A positive imbalance makes Vzz more positive, but uneven p orbitals, which aren't counted, often outweigh it.", "At Ge1, Ge2 and P, a coarser mesh of k-points may change the gradient by up to a quarter, or by 0.04 × 10²¹ V/m² where it is small.", "Where the asymmetry is near 1, Vzz's sign and axis say little.", "The remaining notes are on the crystal's structure and ground state.", "The magnetic order is undecided, since the lowest states are too close to rank with confidence. DFT often gives a metal weak moments that the real one lacks, so this one's may not be real."]}, "run_times": {"this_property": ["r²SCAN single point with electric field gradients, 2 runs (16 atoms, spin-polarised): 1.7 min (448 k-points) and 3.0 min (900 k-points) on 16 vCPUs (Intel Xeon).", "r²SCAN single point (16 atoms, 448 k-points, spin-polarised): 2.5 min on 16 vCPUs (Intel Xeon).", "Together these used 1.9 vCPU-hours."]}}